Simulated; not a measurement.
{"formula": "SrY6Te8", "space_group": "Fm-3m", "property": "band gap", "method": {"name": "HSE06, without phonons or spin–orbit coupling, but for the values that name the coupling", "program": "dft", "known_error": "In our tests HSE06 closed several narrow gaps, of up to 0.3 eV, and an optical one of 0.75 eV. A zero can also be false where the real crystal has a lower symmetry."}, "notes": ["The calculation keeps the crystal's symmetry, so it could miss a gap that needs orbitals or charges to order, or atoms to pair."], "structure": {"cell": {"a": 12.303}, "sites": [["Sr", "4a", 0, 0, 0], ["Y", "24d", 0, 0.25, 0.25], ["Te", "8c", 0.25, 0.25, 0.25], ["Te", "24e", 0.2628, 0, 0]], "relaxed_in": "r²SCAN+rVV10", "starting_structure": "a calculated one from the Alexandria database"}, "values": {"band_gap_eV": 0.0, "band_gap_with_spin_orbit_eV": 0.0}, "ground_state": {"method": "r²SCAN+rVV10", "program": "dft", "energy_above_hull_meV_per_atom": 42, "band_gap_eV": 0.0, "band_gap_with_spin_orbit_eV": 0.0, "magnetic_order": "none"}, "notes_on_the_results": {"notes": ["When HSE06 is made self-consistent with spin–orbit coupling, there is still no gap."]}, "run_times": {"this_property": ["HSE06 single point with band energies (15 atoms, 3×3×3 k-mesh, bands at 5 k-points): 26 s on 16 vCPUs (AMD EPYC).", "r²SCAN+SOC single point with band energies (15 atoms, 4×4×4 k-mesh, with a search for the band edges over many further k-points): 17 s on 16 vCPUs (AMD EPYC).", "HSE06+SOC single point with band energies (15 atoms, 3×3×3 k-mesh, bands at 2 k-points): 3.6 min on 16 vCPUs (AMD EPYC).", "r²SCAN single point, 2 runs (15 atoms): 16 s (3×3×3 k-mesh) and 26 s (6×6×6 k-mesh) on 4 vCPUs (Intel Xeon).", "r²SCAN single point with band energies (15 atoms, 5×5×5 k-mesh, bands at 29 k-points): 9 s on 16 vCPUs (AMD EPYC).", "Together these used 75 vCPU-minutes."]}}